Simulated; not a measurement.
{"formula": "Mn2Co3Ge", "space_group": "Cmmm", "property": "Bader charges", "method": {"name": "r²SCAN, with Bader's analysis of the density", "program": "our DFT code", "known_error": "In our tests on over 100 crystals, our DFT code's and VASP's mean charges of an element differed by 0.01 e in the median, and by about 0.3 e at most, in perchlorates, where our DFT code's match a calculation with all the electrons."}, "notes": ["Sites are numbered by element in the order of the structure's list, and are given only where an element's atoms differ by 0.05 e or more.", "A Bader charge is not an oxidation state: in a salt it's usually smaller, and in an alloy it also counts how the atoms share the space.", "Our own script averages the atoms' charges, and gives any maximum of the density on a bond between two like atoms of a non-metal or metalloid to those atoms.", "Electrons between the atoms, as in an electride, count as an atom's unless the density has a maximum there.", "The remaining notes are on the crystal's structure and ground state.", "r²SCAN puts the magnetic metals Cr, Fe and Co too low in energy beside many of their compounds, so one that has been made can seem unstable, most of all where that element is among its competing phases.", "r²SCAN can give a metal moments that are too large, or that the real one lacks, and can choose the wrong order.", "r²SCAN's large moments on Mn made several metals' volumes over 5% too large in our tests."], "caution": "The crystal's structure or ground state is in some doubt; see the notes after the results.", "values": {"mean_charges_e": {"Mn": 0.53, "Co": -0.35, "Ge": -0.03}, "charges_of_unlike_sites_e": {"Mn1": 0.51, "Mn2": 0.57, "Mn3": 0.53, "Co1": -0.39, "Co2": -0.32}, "mean_basin_volumes_Å3": {"Mn": 10.4, "Co": 11.9, "Ge": 13.1}}, "structure": {"cell": {"a": 4.029, "b": 12.189, "c": 5.682}, "sites": [["Mn", "2a", 0, 0, 0], ["Mn", "2d", 0, 0, 0.5], ["Mn", "4i", 0, 0.3332, 0], ["Co", "4l", 0, 0.5, 0.2471], ["Co", "8n", 0, 0.1688, 0.2559], ["Ge", "4j", 0, 0.3414, 0.5]], "relaxed_in": "r²SCAN", "starting_structure": "a calculated one from the Alexandria database"}, "ground_state": {"method": "r²SCAN", "program": "our DFT code", "energy_above_hull_meV_per_atom": 59, "magnetic_order": "ferromagnetic"}, "notes_on_the_results": {"notes": ["The remaining notes are on the crystal's structure and ground state.", "Another structure of this formula, one built by analogy with a form of Fe₂Co₃Ge, in space group P-3m1, lies 40 meV per atom below the crystal."]}, "run_times": {"this_property": ["Our DFT code, r²SCAN single point with Bader charges (12 atoms, 576 k-points, spin-polarised): 36 s on 16 vCPUs (AMD EPYC)."]}}